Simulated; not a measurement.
{"material": "amorphous BaO on GaN", "family": "amorphous insulators on GaN and silicon carbide", "design": {"channel": "GaN", "host": "Ba", "guest": null, "share": 0.5, "nitrogen": 0}, "what": "one periodic stack of amorphous BaO and GaN(0001), with two interfaces", "formula": "Ba47Ga120H18N120O56", "method": "Quenched from the melt with the learned potential PET-MAD, and partly relaxed in r²SCAN with the channel's inner planes held. The barriers use this stack's line-up, HSE06 edges for the channel, and dielectric-dependent PBE0 edges for the vibrating glass. The channel is two mirrored halves, whose backs are capped with hydrogen and face each other across a gap.", "check_against_measurements": {"summary": "Barriers for holes were compared with 18 photoemission values from three groups, mostly of simple oxides on GaN. A change of insulator within one group's values was 0.63 eV off, against 1.03 eV for predicting no change, but among the metal oxides alone it was hardly better than predicting no change. Barriers for electrons failed the same check (1.6 eV off, no better than no change), and oxynitrides, the interface's own dipole and the other properties are unchecked.", "properties": {"barrier for holes": {"bar": "missed, with an error in a change of 0.63 eV, where 0.5 was allowed and predicting no change gives 1.03", "least_change_taken_as_resolved": "0.65 eV"}}, "failed": {"barrier for electrons": "an error in a change of 1.63 eV, against a bar of 0.50 and 1.60 for predicting no change"}}, "known_limit": "Against 12 measured cases on GaN and SiC, ten of this method's conduction edges were within about 0.8 eV, as often high as low. MgO's was about 3 eV too low, and that of an oxide of Al and Ti 1.5 eV too high. So a change in the barrier for electrons between insulators was no better than predicting none.", "caveats": ["By our own rule, a cell is partly crystallised if its cations' strongest Bragg peak is over half a perfect crystal's. Glassy ones have 0.15 to 0.4 of it, and some lie between.", "The hybrid's gaps of these glasses can miss those of real films by about 2 eV either way. Silica's is 9.9 eV against a measured 8.9 (Afanas'ev and Stesmans, 2000), and MgO's barriers on GaN are 2.3 eV for holes and 0.1 for electrons, against a measured 1.2 and 2.8 (Supardan and colleagues, 2019)."], "quench_ps": 13.8, "partly_crystallised": false, "strongest_bragg_peak_of_the_cations": 0.318, "barriers_ev": {"electrons": 0.434, "holes": 0.108}, "r2scan_gap_at_one_k_point_ev": 1.869, "largest_force_left_ev_angstrom": 0.129, "structure_from_learned_potential": {"lattice_angstrom": [[9.567, 5.524, 0.0], [-9.567, 5.524, 0.0], [0.0, 0.0, 54.241]], "sites_fractional": [["Ga", 0.9983, 0.496, 0.5196], ["Ga", 0.1688, 0.8488, 0.5202], ["Ga", 0.9927, 0.9931, 0.5075], ["Ga", 0.1795, 0.3249, 0.5151], ["Ga", 0.3285, 0.6659, 0.5205], ["Ga", 0.326, 0.1799, 0.5158], ["Ga", 0.4989, 0.4998, 0.509], ["Ga", 0.6603, 0.8298, 0.5199], ["Ga", 0.5056, 0.0083, 0.5203], ["Ga", 0.6613, 0.3362, 0.5198], ["Ga", 0.836, 0.665, 0.5193], ["Ga", 0.8489, 0.1682, 0.5195], ["N", 0.1644, 0.6733, 0.5082], ["N", 0.3384, 0.0127, 0.5072], ["N", 0.1577, 0.1569, 0.5013], ["N", 0.3327, 0.5029, 0.5046], ["N", 0.4961, 0.8343, 0.5074], ["N", 0.4985, 0.333, 0.5036], ["N", 0.6685, 0.6673, 0.5059], ["N", 0.8251, 0.9938, 0.505], ["N", 0.6775, 0.1731, 0.5079], ["N", 0.8318, 0.4979, 0.5066], ["N", 0.9975, 0.8282, 0.5046], ["N", 0.0126, 0.3357, 0.5062], ["Ga", 0.1661, 0.6674, 0.4711], ["Ga", 0.3343, 0.0008, 0.4705], ["Ga", 0.1676, 0.1674, 0.4664], ["Ga", 0.3313, 0.5016, 0.4683], ["Ga", 0.4988, 0.8335, 0.4708], ["Ga", 0.5009, 0.3313, 0.4679], ["Ga", 0.6701, 0.6699, 0.4691], ["Ga", 0.8289, 0.9998, 0.4686], ["Ga", 0.6679, 0.1676, 0.471], ["Ga", 0.833, 0.499, 0.4705], ["Ga", 0.0004, 0.8293, 0.4685], ["Ga", 0.0007, 0.3339, 0.47], ["N", 0.0, 0.5, 0.4576], ["N", 0.1667, 0.8333, 0.4576], ["N", 0.0, 0.0, 0.4576], ["N", 0.1667, 0.3333, 0.4576], ["N", 0.3333, 0.6667, 0.4576], ["N", 0.3333, 0.1667, 0.4576], ["N", 0.5, 0.5, 0.4576], ["N", 0.6667, 0.8333, 0.4576], ["N", 0.5, 0.0, 0.4576], ["N", 0.6667, 0.3333, 0.4576], ["N", 0.8333, 0.6667, 0.4576], ["N", 0.8333, 0.1667, 0.4576], ["Ga", 0.0, 0.5, 0.4215], ["Ga", 0.1667, 0.8333, 0.4215], ["Ga", 0.0, 0.0, 0.4215], ["Ga", 0.1667, 0.3333, 0.4215], ["Ga", 0.3333, 0.6667, 0.4215], ["Ga", 0.3333, 0.1667, 0.4215], ["Ga", 0.5, 0.5, 0.4215], ["Ga", 0.6667, 0.8333, 0.4215], ["Ga", 0.5, 0.0, 0.4215], ["Ga", 0.6667, 0.3333, 0.4215], ["Ga", 0.8333, 0.6667, 0.4215], ["Ga", 0.8333, 0.1667, 0.4215], ["N", 0.1667, 0.6667, 0.4097], ["N", 0.3333, 1.0, 0.4097], ["N", 0.1667, 0.1667, 0.4097], ["N", 0.3333, 0.5, 0.4097], ["N", 0.5, 0.8333, 0.4097], ["N", 0.5, 0.3333, 0.4097], ["N", 0.6667, 0.6667, 0.4097], ["N", 0.8333, 1.0, 0.4097], ["N", 0.6667, 0.1667, 0.4097], ["N", 0.8333, 0.5, 0.4097], ["N", 0.0, 0.8333, 0.4097], ["N", 1.0, 0.3333, 0.4097], ["Ga", 0.1667, 0.6667, 0.3736], ["Ga", 0.3333, 1.0, 0.3736], ["Ga", 0.1667, 0.1667, 0.3736], ["Ga", 0.3333, 0.5, 0.3736], ["Ga", 0.5, 0.8333, 0.3736], ["Ga", 0.5, 0.3333, 0.3736], ["Ga", 0.6667, 0.6667, 0.3736], ["Ga", 0.8333, 1.0, 0.3736], ["Ga", 0.6667, 0.1667, 0.3736], ["Ga", 0.8333, 0.5, 0.3736], ["Ga", 0.0, 0.8333, 0.3736], ["Ga", 1.0, 0.3333, 0.3736], ["N", 0.0, 0.5, 0.3618], ["N", 0.1667, 0.8333, 0.3618], ["N", 0.0, 0.0, 0.3618], ["N", 0.1667, 0.3333, 0.3618], ["N", 0.3333, 0.6667, 0.3618], ["N", 0.3333, 0.1667, 0.3618], ["N", 0.5, 0.5, 0.3618], ["N", 0.6667, 0.8333, 0.3618], ["N", 0.5, 0.0, 0.3618], ["N", 0.6667, 0.3333, 0.3618], ["N", 0.8333, 0.6667, 0.3618], ["N", 0.8333, 0.1667, 0.3618], ["Ga", 0.0, 0.5, 0.3257], ["Ga", 0.1667, 0.8333, 0.3257], ["Ga", 0.0, 0.0, 0.3257], ["Ga", 0.1667, 0.3333, 0.3257], ["Ga", 0.3333, 0.6667, 0.3257], ["Ga", 0.3333, 0.1667, 0.3257], ["Ga", 0.5, 0.5, 0.3257], ["Ga", 0.6667, 0.8333, 0.3257], ["Ga", 0.5, 0.0, 0.3257], ["Ga", 0.6667, 0.3333, 0.3257], ["Ga", 0.8333, 0.6667, 0.3257], ["Ga", 0.8333, 0.1667, 0.3257], ["N", 0.1667, 0.6667, 0.3139], ["N", 0.3333, 1.0, 0.3139], ["N", 0.1667, 0.1667, 0.3139], ["N", 0.3333, 0.5, 0.3139], ["N", 0.5, 0.8333, 0.3139], ["N", 0.5, 0.3333, 0.3139], ["N", 0.6667, 0.6667, 0.3139], ["N", 0.8333, 1.0, 0.3139], ["N", 0.6667, 0.1667, 0.3139], ["N", 0.8333, 0.5, 0.3139], ["N", 0.0, 0.8333, 0.3139], ["N", 1.0, 0.3333, 0.3139], ["H", 0.3333, 1.0, 0.2951], ["H", 0.1667, 0.1667, 0.2951], ["H", 0.3333, 0.5, 0.2951], ["H", 0.5, 0.8333, 0.2951], ["H", 0.6667, 0.6667, 0.2951], ["H", 0.6667, 0.1667, 0.2951], ["H", 0.8333, 0.5, 0.2951], ["H", 0.0, 0.8333, 0.2951], ["H", 1.0, 0.3333, 0.2951], ["Ga", 0.0084, 0.5028, 0.9969], ["Ga", 0.1874, 0.8405, 0.0014], ["Ga", 0.0135, 0.9974, 0.9982], ["Ga", 0.16, 0.3283, 0.9989], ["Ga", 0.3339, 0.6674, 0.0068], ["Ga", 0.3345, 0.1741, 0.0094], ["Ga", 0.4999, 0.5052, 0.9972], ["Ga", 0.6734, 0.8422, 0.997], ["Ga", 0.4792, 0.9861, 0.0026], ["Ga", 0.653, 0.3187, 0.9978], ["Ga", 0.8392, 0.6625, 0.9968], ["Ga", 0.8304, 0.1706, 0.9982], ["N", 0.1673, 0.6671, 0.0132], ["N", 0.3323, 0.0089, 0.016], ["N", 0.165, 0.1683, 0.0132], ["N", 0.3308, 0.4975, 0.0114], ["N", 0.5038, 0.8322, 0.0126], ["N", 0.502, 0.3424, 0.0122], ["N", 0.6715, 0.6707, 0.0093], ["N", 0.8436, 0.0046, 0.0096], ["N", 0.6549, 0.1544, 0.0113], ["N", 0.8299, 0.4895, 0.0091], ["N", 0.008, 0.8278, 0.0106], ["N", 0.9988, 0.335, 0.0114], ["Ga", 0.1641, 0.6655, 0.049], ["Ga", 0.333, 0.9993, 0.0508], ["Ga", 0.163, 0.1663, 0.049], ["Ga", 0.3331, 0.4972, 0.0481], ["Ga", 0.5031, 0.8345, 0.0488], ["Ga", 0.5043, 0.3379, 0.0486], ["Ga", 0.6683, 0.668, 0.0462], ["Ga", 0.835, 0.0012, 0.0464], ["Ga", 0.6664, 0.1662, 0.0474], ["Ga", 0.8335, 0.4988, 0.0461], ["Ga", 0.0, 0.8322, 0.047], ["Ga", 0.9994, 0.334, 0.0471], ["N", 0.0, 0.5, 0.0597], ["N", 0.1667, 0.8333, 0.0597], ["N", 0.0, 0.0, 0.0597], ["N", 0.1667, 0.3333, 0.0597], ["N", 0.3333, 0.6667, 0.0597], ["N", 0.3333, 0.1667, 0.0597], ["N", 0.5, 0.5, 0.0597], ["N", 0.6667, 0.8333, 0.0597], ["N", 0.5, 0.0, 0.0597], ["N", 0.6667, 0.3333, 0.0597], ["N", 0.8333, 0.6667, 0.0597], ["N", 0.8333, 0.1667, 0.0597], ["Ga", 0.0, 0.5, 0.0958], ["Ga", 0.1667, 0.8333, 0.0958], ["Ga", 0.0, 0.0, 0.0958], ["Ga", 0.1667, 0.3333, 0.0958], ["Ga", 0.3333, 0.6667, 0.0958], ["Ga", 0.3333, 0.1667, 0.0958], ["Ga", 0.5, 0.5, 0.0958], ["Ga", 0.6667, 0.8333, 0.0958], ["Ga", 0.5, 0.0, 0.0958], ["Ga", 0.6667, 0.3333, 0.0958], ["Ga", 0.8333, 0.6667, 0.0958], ["Ga", 0.8333, 0.1667, 0.0958], ["N", 0.1667, 0.6667, 0.1076], ["N", 0.3333, 1.0, 0.1076], ["N", 0.1667, 0.1667, 0.1076], ["N", 0.3333, 0.5, 0.1076], ["N", 0.5, 0.8333, 0.1076], ["N", 0.5, 0.3333, 0.1076], ["N", 0.6667, 0.6667, 0.1076], ["N", 0.8333, 1.0, 0.1076], ["N", 0.6667, 0.1667, 0.1076], ["N", 0.8333, 0.5, 0.1076], ["N", 0.0, 0.8333, 0.1076], ["N", 1.0, 0.3333, 0.1076], ["Ga", 0.1667, 0.6667, 0.1436], ["Ga", 0.3333, 1.0, 0.1436], ["Ga", 0.1667, 0.1667, 0.1436], ["Ga", 0.3333, 0.5, 0.1436], ["Ga", 0.5, 0.8333, 0.1436], ["Ga", 0.5, 0.3333, 0.1436], ["Ga", 0.6667, 0.6667, 0.1436], ["Ga", 0.8333, 1.0, 0.1436], ["Ga", 0.6667, 0.1667, 0.1436], ["Ga", 0.8333, 0.5, 0.1436], ["Ga", 0.0, 0.8333, 0.1436], ["Ga", 1.0, 0.3333, 0.1436], ["N", 0.0, 0.5, 0.1554], ["N", 0.1667, 0.8333, 0.1554], ["N", 0.0, 0.0, 0.1554], ["N", 0.1667, 0.3333, 0.1554], ["N", 0.3333, 0.6667, 0.1554], ["N", 0.3333, 0.1667, 0.1554], ["N", 0.5, 0.5, 0.1554], ["N", 0.6667, 0.8333, 0.1554], ["N", 0.5, 0.0, 0.1554], ["N", 0.6667, 0.3333, 0.1554], ["N", 0.8333, 0.6667, 0.1554], ["N", 0.8333, 0.1667, 0.1554], ["Ga", 0.0, 0.5, 0.1915], ["Ga", 0.1667, 0.8333, 0.1915], ["Ga", 0.0, 0.0, 0.1915], ["Ga", 0.1667, 0.3333, 0.1915], ["Ga", 0.3333, 0.6667, 0.1915], ["Ga", 0.3333, 0.1667, 0.1915], ["Ga", 0.5, 0.5, 0.1915], ["Ga", 0.6667, 0.8333, 0.1915], ["Ga", 0.5, 0.0, 0.1915], ["Ga", 0.6667, 0.3333, 0.1915], ["Ga", 0.8333, 0.6667, 0.1915], ["Ga", 0.8333, 0.1667, 0.1915], ["N", 0.1667, 0.6667, 0.2033], ["N", 0.3333, 1.0, 0.2033], ["N", 0.1667, 0.1667, 0.2033], ["N", 0.3333, 0.5, 0.2033], ["N", 0.5, 0.8333, 0.2033], ["N", 0.5, 0.3333, 0.2033], ["N", 0.6667, 0.6667, 0.2033], ["N", 0.8333, 1.0, 0.2033], ["N", 0.6667, 0.1667, 0.2033], ["N", 0.8333, 0.5, 0.2033], ["N", 0.0, 0.8333, 0.2033], ["N", 1.0, 0.3333, 0.2033], ["H", 0.3333, 1.0, 0.2221], ["H", 0.1667, 0.1667, 0.2221], ["H", 0.3333, 0.5, 0.2221], ["H", 0.5, 0.8333, 0.2221], ["H", 0.6667, 0.6667, 0.2221], ["H", 0.6667, 0.1667, 0.2221], ["H", 0.8333, 0.5, 0.2221], ["H", 0.0, 0.8333, 0.2221], ["H", 1.0, 0.3333, 0.2221], ["O", 0.3882, 0.5933, 0.7944], ["Ba", 0.323, 0.6138, 0.6376], ["Ba", 0.5118, 0.457, 0.8837], ["O", 0.3176, 0.6073, 0.7245], ["Ba", 0.927, 0.9435, 0.5688], ["Ba", 0.8541, 0.7431, 0.8758], ["O", 0.0763, 0.0037, 0.9666], ["Ba", 0.6577, 0.309, 0.7511], ["O", 0.0637, 0.5442, 0.9645], ["O", 0.6875, 0.0895, 0.6145], ["Ba", 0.0663, 0.9165, 0.8181], ["Ba", 0.7465, 0.2343, 0.5739], ["O", 0.4301, 0.9042, 0.8505], ["O", 0.6382, 0.9944, 0.7966], ["O", 0.8377, 0.1764, 0.9018], ["O", 0.5637, 0.6764, 0.6128], ["O", 0.7717, 0.2758, 0.8348], ["O", 0.0264, 0.707, 0.8427], ["O", 0.8452, 0.6835, 0.5527], ["O", 0.8172, 0.2018, 0.9656], ["Ba", 0.0343, 0.0022, 0.7028], ["Ba", 0.1691, 0.1946, 0.6363], ["O", 0.2424, 0.1454, 0.8477], ["Ba", 0.0752, 0.1505, 0.8809], ["O", 0.2832, 0.823, 0.6154], ["O", 0.3149, 0.626, 0.5533], ["O", 0.9033, 0.1569, 0.5512], ["Ba", 0.8209, 0.4228, 0.9435], ["O", 0.7148, 0.8685, 0.7258], ["Ba", 0.2634, 0.5153, 0.9421], ["O", 0.5216, 0.8744, 0.6725], ["Ba", 0.5602, 0.0366, 0.9452], ["Ba", 0.1215, 0.3877, 0.6966], ["O", 0.5882, 0.5167, 0.8384], ["O", 0.471, 0.5012, 0.9639], ["O", 0.3798, 0.4406, 0.6677], ["O", 0.6187, 0.717, 0.8936], ["O", 0.9895, 0.9658, 0.6139], ["Ba", 0.852, 0.5198, 0.6946], ["Ba", 0.0725, 0.7976, 0.6373], ["Ba", 0.3748, 0.4289, 0.7515], ["O", 0.0354, 0.9271, 0.9025], ["O", 0.5147, 0.026, 0.5539], ["Ba", 0.3722, 0.3589, 0.8164], ["O", 0.6652, 0.8121, 0.553], ["Ba", 0.0386, 0.6699, 0.578], ["O", 0.8549, 0.6587, 0.9632], ["Ba", 0.8649, 0.3772, 0.8762], ["O", 0.2701, 0.3406, 0.9103], ["O", 0.2189, 0.9965, 0.6731], ["Ba", 0.5294, 0.6686, 0.6975], ["Ba", 0.506, 0.0968, 0.8171], ["O", 0.3669, 0.0305, 0.92], ["Ba", 0.6485, 0.9479, 0.8778], ["O", 0.1564, 0.9027, 0.5517], ["Ba", 0.2762, 0.9713, 0.8779], ["Ba", 0.6263, 0.7556, 0.8196], ["O", 0.4756, 0.0229, 0.733], ["Ba", 0.2796, 0.8201, 0.6966], ["Ba", 0.3646, 0.1249, 0.5734], ["O", 0.9097, 0.3804, 0.721], ["Ba", 0.2769, 0.0235, 0.7552], ["Ba", 0.6065, 0.5704, 0.5709], ["Ba", 0.6745, 0.6856, 0.9394], ["Ba", 0.4789, 0.8267, 0.5819], ["O", 0.8433, 0.9749, 0.849], ["Ba", 0.5229, 0.8518, 0.7581], ["O", 0.4113, 0.2337, 0.6161], ["O", 0.2224, 0.2135, 0.7242], ["Ba", 0.0759, 0.5858, 0.752], ["O", 0.8499, 0.5136, 0.7721], ["O", 0.0867, 0.582, 0.6709], ["Ba", 0.1436, 0.3829, 0.5714], ["O", 0.1552, 0.3037, 0.9659], ["O", 0.3369, 0.8878, 0.9762], ["O", 0.0579, 0.7825, 0.7301], ["O", 0.83, 0.7841, 0.7967], ["Ba", 0.1094, 0.8352, 0.9417], ["O", 0.4422, 0.2576, 0.7812], ["Ba", 0.4756, 0.0549, 0.6396], ["Ba", 0.259, 0.7123, 0.8228], ["Ba", 0.804, 0.524, 0.8168], ["Ba", 0.4249, 0.2662, 0.6918], ["Ba", 0.8634, 0.1377, 0.8145], ["O", 0.5873, 0.2702, 0.9659], ["Ba", 0.901, 0.3674, 0.638], ["O", 0.2776, 0.2773, 0.5418], ["O", 0.8656, 0.5506, 0.617], ["O", 0.9764, 0.4609, 0.5528], ["Ba", 0.5943, 0.46, 0.634], ["Ba", 0.3399, 0.2292, 0.9458], ["O", 0.9423, 0.1279, 0.6737], ["Ba", 0.7146, 0.0735, 0.7003], ["O", 0.6081, 0.3394, 0.5518], ["O", 0.2587, 0.8839, 0.7943], ["O", 0.6629, 0.3216, 0.6683], ["O", 0.6635, 0.8718, 0.964], ["Ba", 0.9416, 0.1085, 0.9421], ["O", 0.7548, 0.4956, 0.8994], ["Ba", 0.7554, 0.9322, 0.6348], ["O", 0.5971, 0.4768, 0.7265], ["O", 0.1266, 0.3915, 0.6169], ["Ba", 0.8127, 0.7178, 0.7523]]}, "structure_after_r2scan": {"lattice_angstrom": [[9.567, 5.524, 0.0], [-9.567, 5.524, 0.0], [0.0, 0.0, 54.241]], "sites_fractional": [["Ga", 0.9994, 0.4968, 0.5194], ["Ga", 0.1688, 0.8473, 0.5203], ["Ga", 0.9939, 0.9933, 0.5085], ["Ga", 0.1788, 0.3252, 0.5154], ["Ga", 0.3314, 0.6651, 0.5204], ["Ga", 0.3268, 0.1801, 0.5159], ["Ga", 0.4979, 0.4985, 0.5094], ["Ga", 0.6618, 0.8317, 0.5198], ["Ga", 0.5055, 0.0078, 0.5204], ["Ga", 0.662, 0.3356, 0.5199], ["Ga", 0.8346, 0.6643, 0.5194], ["Ga", 0.8491, 0.1685, 0.5199], ["N", 0.1667, 0.6732, 0.5081], ["N", 0.3381, 0.0124, 0.5071], ["N", 0.1582, 0.1573, 0.5015], ["N", 0.3323, 0.5016, 0.5043], ["N", 0.4971, 0.8348, 0.5072], ["N", 0.4992, 0.3328, 0.5036], ["N", 0.6675, 0.667, 0.5059], ["N", 0.8269, 0.9951, 0.5051], ["N", 0.6776, 0.1727, 0.5079], ["N", 0.8322, 0.498, 0.5065], ["N", 0.9973, 0.8279, 0.5047], ["N", 0.0124, 0.3358, 0.5061], ["Ga", 0.1666, 0.6676, 0.4713], ["Ga", 0.3345, 0.001, 0.4707], ["Ga", 0.1673, 0.1671, 0.4668], ["Ga", 0.3313, 0.5014, 0.4684], ["Ga", 0.4989, 0.8337, 0.4709], ["Ga", 0.501, 0.3314, 0.4681], ["Ga", 0.6698, 0.6697, 0.4694], ["Ga", 0.8294, 1.0, 0.4689], ["Ga", 0.6682, 0.1676, 0.4713], ["Ga", 0.833, 0.4991, 0.4706], ["Ga", 0.0003, 0.8296, 0.4688], ["Ga", 0.0008, 0.3339, 0.4702], ["N", 0.0, 0.5, 0.4576], ["N", 0.1667, 0.8333, 0.4576], ["N", 0.0, 0.0, 0.4576], ["N", 0.1667, 0.3333, 0.4576], ["N", 0.3333, 0.6667, 0.4576], ["N", 0.3333, 0.1667, 0.4576], ["N", 0.5, 0.5, 0.4576], ["N", 0.6667, 0.8333, 0.4576], ["N", 0.5, 0.0, 0.4576], ["N", 0.6667, 0.3333, 0.4576], ["N", 0.8333, 0.6667, 0.4576], ["N", 0.8333, 0.1667, 0.4576], ["Ga", 0.0, 0.5, 0.4215], ["Ga", 0.1667, 0.8333, 0.4215], ["Ga", 0.0, 0.0, 0.4215], ["Ga", 0.1667, 0.3333, 0.4215], ["Ga", 0.3333, 0.6667, 0.4215], ["Ga", 0.3333, 0.1667, 0.4215], ["Ga", 0.5, 0.5, 0.4215], ["Ga", 0.6667, 0.8333, 0.4215], ["Ga", 0.5, 0.0, 0.4215], ["Ga", 0.6667, 0.3333, 0.4215], ["Ga", 0.8333, 0.6667, 0.4215], ["Ga", 0.8333, 0.1667, 0.4215], ["N", 0.1667, 0.6667, 0.4097], ["N", 0.3333, 1.0, 0.4097], ["N", 0.1667, 0.1667, 0.4097], ["N", 0.3333, 0.5, 0.4097], ["N", 0.5, 0.8333, 0.4097], ["N", 0.5, 0.3333, 0.4097], ["N", 0.6667, 0.6667, 0.4097], ["N", 0.8333, 1.0, 0.4097], ["N", 0.6667, 0.1667, 0.4097], ["N", 0.8333, 0.5, 0.4097], ["N", 0.0, 0.8333, 0.4097], ["N", 1.0, 0.3333, 0.4097], ["Ga", 0.1667, 0.6667, 0.3736], ["Ga", 0.3333, 1.0, 0.3736], ["Ga", 0.1667, 0.1667, 0.3736], ["Ga", 0.3333, 0.5, 0.3736], ["Ga", 0.5, 0.8333, 0.3736], ["Ga", 0.5, 0.3333, 0.3736], ["Ga", 0.6667, 0.6667, 0.3736], ["Ga", 0.8333, 1.0, 0.3736], ["Ga", 0.6667, 0.1667, 0.3736], ["Ga", 0.8333, 0.5, 0.3736], ["Ga", 0.0, 0.8333, 0.3736], ["Ga", 1.0, 0.3333, 0.3736], ["N", 0.0, 0.5, 0.3618], ["N", 0.1667, 0.8333, 0.3618], ["N", 0.0, 0.0, 0.3618], ["N", 0.1667, 0.3333, 0.3618], ["N", 0.3333, 0.6667, 0.3618], ["N", 0.3333, 0.1667, 0.3618], ["N", 0.5, 0.5, 0.3618], ["N", 0.6667, 0.8333, 0.3618], ["N", 0.5, 0.0, 0.3618], ["N", 0.6667, 0.3333, 0.3618], ["N", 0.8333, 0.6667, 0.3618], ["N", 0.8333, 0.1667, 0.3618], ["Ga", 0.0, 0.5, 0.3257], ["Ga", 0.1667, 0.8333, 0.3257], ["Ga", 0.0, 0.0, 0.3257], ["Ga", 0.1667, 0.3333, 0.3257], ["Ga", 0.3333, 0.6667, 0.3257], ["Ga", 0.3333, 0.1667, 0.3257], ["Ga", 0.5, 0.5, 0.3257], ["Ga", 0.6667, 0.8333, 0.3257], ["Ga", 0.5, 0.0, 0.3257], ["Ga", 0.6667, 0.3333, 0.3257], ["Ga", 0.8333, 0.6667, 0.3257], ["Ga", 0.8333, 0.1667, 0.3257], ["N", 0.1667, 0.6667, 0.3139], ["N", 0.3333, 1.0, 0.3139], ["N", 0.1667, 0.1667, 0.3139], ["N", 0.3333, 0.5, 0.3139], ["N", 0.5, 0.8333, 0.3139], ["N", 0.5, 0.3333, 0.3139], ["N", 0.6667, 0.6667, 0.3139], ["N", 0.8333, 1.0, 0.3139], ["N", 0.6667, 0.1667, 0.3139], ["N", 0.8333, 0.5, 0.3139], ["N", 0.0, 0.8333, 0.3139], ["N", 1.0, 0.3333, 0.3139], ["H", 0.3333, 1.0, 0.2951], ["H", 0.1667, 0.1667, 0.2951], ["H", 0.3333, 0.5, 0.2951], ["H", 0.5, 0.8333, 0.2951], ["H", 0.6667, 0.6667, 0.2951], ["H", 0.6667, 0.1667, 0.2951], ["H", 0.8333, 0.5, 0.2951], ["H", 0.0, 0.8333, 0.2951], ["H", 1.0, 0.3333, 0.2951], ["Ga", 0.0083, 0.5025, 0.9969], ["Ga", 0.1862, 0.8393, 0.0014], ["Ga", 0.0128, 0.9967, 0.998], ["Ga", 0.1597, 0.3286, 0.9991], ["Ga", 0.3332, 0.671, 0.005], ["Ga", 0.3347, 0.1737, 0.0089], ["Ga", 0.4984, 0.5049, 0.9968], ["Ga", 0.6728, 0.8421, 0.997], ["Ga", 0.4802, 0.9864, 0.0016], ["Ga", 0.6511, 0.3175, 0.998], ["Ga", 0.8376, 0.6618, 0.9971], ["Ga", 0.8305, 0.1712, 0.9983], ["N", 0.166, 0.6664, 0.0133], ["N", 0.3331, 0.0088, 0.0156], ["N", 0.165, 0.1676, 0.0131], ["N", 0.3303, 0.5, 0.0109], ["N", 0.5042, 0.8329, 0.0125], ["N", 0.5011, 0.3429, 0.0122], ["N", 0.6704, 0.6702, 0.0093], ["N", 0.8437, 0.0048, 0.0096], ["N", 0.6551, 0.1544, 0.0114], ["N", 0.8293, 0.4888, 0.0092], ["N", 0.0073, 0.8276, 0.0107], ["N", 0.9987, 0.335, 0.0115], ["Ga", 0.1645, 0.6653, 0.0488], ["Ga", 0.3333, 0.9994, 0.0504], ["Ga", 0.1631, 0.1663, 0.0488], ["Ga", 0.3331, 0.4984, 0.0475], ["Ga", 0.5027, 0.8341, 0.0484], ["Ga", 0.5039, 0.338, 0.0484], ["Ga", 0.6679, 0.6678, 0.046], ["Ga", 0.835, 0.0011, 0.0462], ["Ga", 0.666, 0.1656, 0.0472], ["Ga", 0.8334, 0.4986, 0.046], ["Ga", 0.0, 0.832, 0.0469], ["Ga", 0.9993, 0.334, 0.0471], ["N", 0.0, 0.5, 0.0597], ["N", 0.1667, 0.8333, 0.0597], ["N", 0.0, 0.0, 0.0597], ["N", 0.1667, 0.3333, 0.0597], ["N", 0.3333, 0.6667, 0.0597], ["N", 0.3333, 0.1667, 0.0597], ["N", 0.5, 0.5, 0.0597], ["N", 0.6667, 0.8333, 0.0597], ["N", 0.5, 0.0, 0.0597], ["N", 0.6667, 0.3333, 0.0597], ["N", 0.8333, 0.6667, 0.0597], ["N", 0.8333, 0.1667, 0.0597], ["Ga", 0.0, 0.5, 0.0958], ["Ga", 0.1667, 0.8333, 0.0958], ["Ga", 0.0, 0.0, 0.0958], ["Ga", 0.1667, 0.3333, 0.0958], ["Ga", 0.3333, 0.6667, 0.0958], ["Ga", 0.3333, 0.1667, 0.0958], ["Ga", 0.5, 0.5, 0.0958], ["Ga", 0.6667, 0.8333, 0.0958], ["Ga", 0.5, 0.0, 0.0958], ["Ga", 0.6667, 0.3333, 0.0958], ["Ga", 0.8333, 0.6667, 0.0958], ["Ga", 0.8333, 0.1667, 0.0958], ["N", 0.1667, 0.6667, 0.1076], ["N", 0.3333, 1.0, 0.1076], ["N", 0.1667, 0.1667, 0.1076], ["N", 0.3333, 0.5, 0.1076], ["N", 0.5, 0.8333, 0.1076], ["N", 0.5, 0.3333, 0.1076], ["N", 0.6667, 0.6667, 0.1076], ["N", 0.8333, 1.0, 0.1076], ["N", 0.6667, 0.1667, 0.1076], ["N", 0.8333, 0.5, 0.1076], ["N", 0.0, 0.8333, 0.1076], ["N", 1.0, 0.3333, 0.1076], ["Ga", 0.1667, 0.6667, 0.1436], ["Ga", 0.3333, 1.0, 0.1436], ["Ga", 0.1667, 0.1667, 0.1436], ["Ga", 0.3333, 0.5, 0.1436], ["Ga", 0.5, 0.8333, 0.1436], ["Ga", 0.5, 0.3333, 0.1436], ["Ga", 0.6667, 0.6667, 0.1436], ["Ga", 0.8333, 1.0, 0.1436], ["Ga", 0.6667, 0.1667, 0.1436], ["Ga", 0.8333, 0.5, 0.1436], ["Ga", 0.0, 0.8333, 0.1436], ["Ga", 1.0, 0.3333, 0.1436], ["N", 0.0, 0.5, 0.1554], ["N", 0.1667, 0.8333, 0.1554], ["N", 0.0, 0.0, 0.1554], ["N", 0.1667, 0.3333, 0.1554], ["N", 0.3333, 0.6667, 0.1554], ["N", 0.3333, 0.1667, 0.1554], ["N", 0.5, 0.5, 0.1554], ["N", 0.6667, 0.8333, 0.1554], ["N", 0.5, 0.0, 0.1554], ["N", 0.6667, 0.3333, 0.1554], ["N", 0.8333, 0.6667, 0.1554], ["N", 0.8333, 0.1667, 0.1554], ["Ga", 0.0, 0.5, 0.1915], ["Ga", 0.1667, 0.8333, 0.1915], ["Ga", 0.0, 0.0, 0.1915], ["Ga", 0.1667, 0.3333, 0.1915], ["Ga", 0.3333, 0.6667, 0.1915], ["Ga", 0.3333, 0.1667, 0.1915], ["Ga", 0.5, 0.5, 0.1915], ["Ga", 0.6667, 0.8333, 0.1915], ["Ga", 0.5, 0.0, 0.1915], ["Ga", 0.6667, 0.3333, 0.1915], ["Ga", 0.8333, 0.6667, 0.1915], ["Ga", 0.8333, 0.1667, 0.1915], ["N", 0.1667, 0.6667, 0.2033], ["N", 0.3333, 1.0, 0.2033], ["N", 0.1667, 0.1667, 0.2033], ["N", 0.3333, 0.5, 0.2033], ["N", 0.5, 0.8333, 0.2033], ["N", 0.5, 0.3333, 0.2033], ["N", 0.6667, 0.6667, 0.2033], ["N", 0.8333, 1.0, 0.2033], ["N", 0.6667, 0.1667, 0.2033], ["N", 0.8333, 0.5, 0.2033], ["N", 0.0, 0.8333, 0.2033], ["N", 1.0, 0.3333, 0.2033], ["H", 0.3333, 1.0, 0.2221], ["H", 0.1667, 0.1667, 0.2221], ["H", 0.3333, 0.5, 0.2221], ["H", 0.5, 0.8333, 0.2221], ["H", 0.6667, 0.6667, 0.2221], ["H", 0.6667, 0.1667, 0.2221], ["H", 0.8333, 0.5, 0.2221], ["H", 0.0, 0.8333, 0.2221], ["H", 1.0, 0.3333, 0.2221], ["O", 0.3624, 0.5212, 0.7979], ["Ba", 0.3345, 0.5928, 0.6379], ["Ba", 0.4879, 0.4172, 0.8852], ["O", 0.3393, 0.5887, 0.7265], ["Ba", 0.9278, 0.9414, 0.5695], ["Ba", 0.8334, 0.6869, 0.8741], ["O", 0.0731, 0.9987, 0.9663], ["Ba", 0.6743, 0.2783, 0.7493], ["O", 0.0648, 0.543, 0.9645], ["O", 0.7042, 0.0762, 0.6151], ["Ba", 0.0534, 0.8595, 0.8169], ["Ba", 0.7535, 0.2478, 0.5759], ["O", 0.4074, 0.8524, 0.8502], ["O", 0.6331, 0.9398, 0.7967], ["O", 0.7739, 0.1154, 0.905], ["O", 0.5722, 0.6595, 0.6116], ["O", 0.7493, 0.215, 0.834], ["O", 0.0062, 0.6513, 0.8416], ["O", 0.8383, 0.6813, 0.5527], ["O", 0.8195, 0.2028, 0.9658], ["Ba", 0.0481, 0.976, 0.703], ["Ba", 0.1768, 0.1734, 0.6371], ["O", 0.2177, 0.0883, 0.8477], ["Ba", 0.0537, 0.0941, 0.8797], ["O", 0.2942, 0.8041, 0.6172], ["O", 0.3315, 0.6236, 0.5529], ["O", 0.9076, 0.1615, 0.5513], ["Ba", 0.8139, 0.4203, 0.9443], ["O", 0.7313, 0.8406, 0.7249], ["Ba", 0.2567, 0.5007, 0.9409], ["O", 0.5353, 0.8436, 0.6711], ["Ba", 0.567, 0.0364, 0.9427], ["Ba", 0.133, 0.3662, 0.6972], ["O", 0.5814, 0.4707, 0.8408], ["O", 0.4693, 0.4983, 0.9635], ["O", 0.3667, 0.4107, 0.6698], ["O", 0.5953, 0.6714, 0.8938], ["O", 0.9936, 0.9295, 0.6142], ["Ba", 0.8644, 0.4912, 0.695], ["Ba", 0.0961, 0.7852, 0.6396], ["Ba", 0.3837, 0.4027, 0.7529], ["O", 0.0215, 0.8756, 0.9005], ["O", 0.5112, 0.0234, 0.5539], ["Ba", 0.3664, 0.3058, 0.8179], ["O", 0.6699, 0.82, 0.5529], ["Ba", 0.0213, 0.6629, 0.5791], ["O", 0.8509, 0.655, 0.9636], ["Ba", 0.8125, 0.3101, 0.877], ["O", 0.2334, 0.3034, 0.9107], ["O", 0.2369, 0.9755, 0.6727], ["Ba", 0.5425, 0.6403, 0.697], ["Ba", 0.4975, 0.0414, 0.8155], ["O", 0.3542, 0.0168, 0.9202], ["Ba", 0.6271, 0.8968, 0.8764], ["O", 0.1536, 0.8996, 0.5516], ["Ba", 0.265, 0.9316, 0.878], ["Ba", 0.6108, 0.7032, 0.8191], ["O", 0.4847, 0.9907, 0.7318], ["Ba", 0.2981, 0.799, 0.6967], ["Ba", 0.3645, 0.1219, 0.5727], ["O", 0.8838, 0.3141, 0.7156], ["Ba", 0.2909, 0.0036, 0.7546], ["Ba", 0.588, 0.5682, 0.5689], ["Ba", 0.6746, 0.6845, 0.9391], ["Ba", 0.4839, 0.8306, 0.5822], ["O", 0.8298, 0.9268, 0.8491], ["Ba", 0.5356, 0.8229, 0.7551], ["O", 0.4217, 0.2083, 0.6162], ["O", 0.2363, 0.1818, 0.7264], ["Ba", 0.1142, 0.6018, 0.7568], ["O", 0.8698, 0.4821, 0.7701], ["O", 0.1, 0.5618, 0.6711], ["Ba", 0.1443, 0.3833, 0.5714], ["O", 0.1524, 0.2986, 0.9663], ["O", 0.3352, 0.8771, 0.9765], ["O", 0.0714, 0.7638, 0.7293], ["O", 0.8127, 0.7208, 0.7969], ["Ba", 0.1069, 0.8221, 0.942], ["O", 0.4569, 0.22, 0.7824], ["Ba", 0.49, 0.0414, 0.6405], ["Ba", 0.2403, 0.6544, 0.8239], ["Ba", 0.7889, 0.4718, 0.8146], ["Ba", 0.4372, 0.2501, 0.6916], ["Ba", 0.857, 0.0897, 0.8145], ["O", 0.5816, 0.2637, 0.9666], ["Ba", 0.909, 0.3299, 0.6385], ["O", 0.2814, 0.2808, 0.5419], ["O", 0.8482, 0.474, 0.6108], ["O", 0.982, 0.4673, 0.5525], ["Ba", 0.6171, 0.4368, 0.6305], ["Ba", 0.3294, 0.2137, 0.9461], ["O", 0.9625, 0.1075, 0.6729], ["Ba", 0.7352, 0.0493, 0.6997], ["O", 0.6093, 0.3379, 0.5518], ["O", 0.2328, 0.8136, 0.7906], ["O", 0.6693, 0.3113, 0.6658], ["O", 0.6655, 0.871, 0.9639], ["Ba", 0.9369, 0.1042, 0.942], ["O", 0.7313, 0.4532, 0.9003], ["Ba", 0.7578, 0.9028, 0.6348], ["O", 0.6101, 0.4535, 0.7266], ["O", 0.1379, 0.3653, 0.6168], ["Ba", 0.8204, 0.684, 0.7512]]}, "definitions": "The barrier for holes is the channel's valence edge less the insulator's, and that for electrons is the insulator's conduction edge less the channel's. By our own rule, the glass's valence edge passes over one filled level for every 20 anions, which in oxides usually puts it 0.2 to 0.7 eV under the highest, and with nitrogen can put it further. Its conduction edge passes over up to as many empty levels that are spread over fewer than ten atoms.", "run_times": ["r²SCAN and HSE06 on the channel's crystal (4 atoms): 11 s on 16 vCPUs (Intel Xeon).", "melt, quench and vibrations of the glass with PET-MAD, 6 runs (88 atoms): 935 to 1,506 s each on 4 vCPUs (AMD EPYC).", "r²SCAN relaxation of the glass in the DFT code, 6 runs (88 atoms): 201 to 2,735 s each on 16 vCPUs (AMD EPYC, Intel Xeon).", "levels of the glass in the DFT code, once with HSE06 and twice with dielectric-dependent PBE0, 6 runs (88 atoms): 299 to 526 s each on 16 vCPUs (AMD EPYC, Intel Xeon).", "melt and quench of the insulator on the channel with PET-MAD, 10 runs (271 atoms): 579 to 2,046 s each on 16 vCPUs (AMD EPYC, Intel Xeon).", "r²SCAN relaxation of the stack in the DFT code, 10 runs (361 atoms): 545 to 1,443 s each on 16 vCPUs (AMD EPYC, Intel Xeon)."]}